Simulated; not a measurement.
{"formula": "La2NiScSe5", "space_group": "Cmc2_1", "property": "band gap", "method": {"name": "HSE06, without phonons or spin–orbit coupling", "program": "dft", "known_error": "In our tests on 44 magnetic insulators of 3d metals, HSE06 missed the measured gap, mostly an edge of absorption, by 0.7 eV on average, and was usually too wide."}, "notes": ["Whether the gap is direct is judged in the zone of the magnetic cell, which is twice as large as the crystal's primitive cell and folds its bands.", "HSE06 can open a false gap in a magnetic chalcogenide, pnictide or intermetallic compound of V, Cr, Fe, Co or Ni that is really a metal, or make a real gap far too wide: in one of our tests three times the measured one.", "The remaining notes are on the crystal's structure and ground state.", "r²SCAN can give a metal moments that are too large, or that the real one lacks, and can choose the wrong order."], "caution": "The crystal's structure or ground state is in some doubt; see the notes after the results.", "values": {"band_gap_eV": 0.17, "gap_type": "indirect", "least_direct_gap_eV": 0.37, "sizes_of_the_largest_moments_within_atomic_spheres_μB": {"Ni": 0.91}}, "structure": {"cell": {"a": 4.086, "b": 17.14, "c": 12.172}, "sites": [["La", "4a", 0, 0.1164, 0], ["La", "4a", 0, 0.1228, 0.3577], ["Ni", "4a", 0, 0.4358, 0.099], ["Sc", "4a", 0, 0.1792, 0.6775], ["Se", "4a", 0, 0.0238, 0.6823], ["Se", "4a", 0, 0.3044, 0.0256], ["Se", "4a", 0, 0.3066, 0.3323], ["Se", "4a", 0, 0.3404, 0.6774], ["Se", "4a", 0, 0.4978, 0.9246]], "relaxed_in": "r²SCAN", "starting_structure": "a calculated one from the Alexandria database"}, "ground_state": {"method": "r²SCAN", "program": "dft", "energy_above_hull_meV_per_atom": 46, "band_gap_eV": 0.0, "magnetic_order": "antiferromagnetic"}, "notes_on_the_results": {"notes": ["The remaining notes are on the crystal's structure and ground state.", "The ground state's bands, in r²SCAN, touch or overlap only slightly, and that functional can close a real gap."]}, "run_times": {"this_property": ["HSE06 single point with band energies, 5 runs (36 atoms, 8 k-points, spin-polarised): from 4.0 min to 17 min (both of those: bands at 11 k-points) on 32 vCPUs, summing to 41 min.", "PBEsol+U single point, 2 runs (36 atoms, 4 k-points, spin-polarised): 33 to 37 s each on 4 vCPUs (Intel Xeon).", "PBEsol+U search for the lowest filling of the orbitals (36 atoms, 4 k-points, spin-polarised, light settings): 2.7 min on 4 vCPUs (Intel Xeon).", "Together these used 22 vCPU-hours."]}}